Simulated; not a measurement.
{"formula": "CaAuIn3", "space_group": "I4mm", "property": "relaxed structure and formation energy", "method": {"name": "r²SCAN", "program": "our DFT code", "known_error": "On alloys and other crystals with few anions or none in our tests, it missed measured formation enthalpies by 0.05 eV per atom and volumes by 1.5% on average. Its competing phases and elements may have used any of our builds. Put on one zero, their energies agreed within 0.13 meV per atom in nine of ten, but about one magnetic run in fifty ended in another state."}, "notes": ["A learned potential took the relaxation's first steps, and DFT finished it. No distortion of lower symmetry was looked for, except any that an order of spins or orbitals brings, so the crystal may be unstable against one.", "The values with spin–orbit coupling rest on a further run, with no atom moved. All the others leave it out. In our tests on six compounds, our DFT code and VASP differed by 0.01 eV per atom on average in the coupling's effect on the formation energy.", "The hull is built from a list of measured and predicted phases of these elements, in the same method. Most of those were relaxed by a learned potential and then loosely by DFT, which in a few left the potential's cell as it was.", "In our tests the cohesive energies of 22 transition metals missed by 0.4 eV per atom on average, and a compound carries its elements' errors in proportion.", "The states at the Fermi level are averaged over about 0.1 eV.", "A label such as In1 counts that element's sites, in the structure's order.", "The formation energy is relative to fcc Ca, fcc Au and tetragonal In.", "Our list of phases has no other structure of this formula, so none was compared."], "structure": {"cell": {"a": 4.426, "c": 12.874}, "sites": [["Ca", "2a", 0, 0, 0], ["Au", "2a", 0, 0, 0.4161], ["In", "2a", 0, 0, 0.6231], ["In", "4b", 0, 0.5, 0.2779]], "relaxed_in": "r²SCAN", "before_relaxation": {"source": "a calculated one from the Alexandria database", "space_group": "I4mm", "cell": {"a": 4.452, "c": 13.095}, "sites": [["Ca", "2a", 0, 0, 0], ["Au", "2a", 0, 0, 0.4183], ["In", "2a", 0, 0, 0.6245], ["In", "4b", 0, 0.5, 0.279]]}}, "values": {"formation_energy_eV_per_atom": -0.498, "energy_above_hull_meV_per_atom": 28, "cohesive_energy_eV_per_atom": 3.04, "band_gap_eV": 0.0, "states_at_fermi_level_per_eV_per_atom": 0.28, "unenhanced_sommerfeld_coefficient_mJ_per_K2_per_mol_of_atoms": 0.67, "density_g_per_cm3": 7.66, "volume_Å3_per_atom": 25.22, "magnetic_order": "none", "formation_energy_with_spin_orbit_eV_per_atom": -0.51, "band_gap_with_spin_orbit_eV": 0.0, "states_at_fermi_level_with_spin_orbit_per_eV_per_atom": 0.29, "dimensions_of_bonding": 3, "is_polar": true, "nearest_neighbours_Å": {"Au–In": 2.67, "Ca–Au": 3.31}, "neighbours": {"Ca": "4 Au at 3.31 Å and 8 In (4 at 3.51 and 4 at 3.62 Å)", "Au": "5 In (1 at 2.67 and 4 at 2.84 Å) and 4 Ca at 3.31 Å", "In1": "1 Au at 2.67 Å, 4 In at 2.98 Å and 4 Ca at 3.51 Å", "In2": "2 Au at 2.84 Å, 6 In (2 at 2.98 and 4 at 3.13 Å) and 2 Ca at 3.62 Å"}, "lowest_mixture_of_other_formulas": [{"formula": "CaAuIn2", "space_group": "Cmcm", "share_of_atoms": 0.4, "formation_energy_eV_per_atom": -0.638, "structure_is_from": "the Materials Project"}, {"formula": "AuIn2", "space_group": "Fm-3m", "share_of_atoms": 0.3, "formation_energy_eV_per_atom": -0.312, "structure_is_from": "the Materials Project"}, {"formula": "CaIn2", "space_group": "P6_3/mmc", "share_of_atoms": 0.3, "formation_energy_eV_per_atom": -0.594, "structure_is_from": "the Materials Project"}], "energy_above_that_mixture_meV_per_atom": 28}, "notes_on_the_results": {"notes": ["The relaxed crystal is itself among the listed phases, one built by analogy with a form of SrAuIn₃.", "No moments survive from a start with parallel spins."]}, "run_times": {"relaxation_and_ground_state": ["The learned potential PET-MAD, first guess at the structure, which DFT may not use (5 atoms): 11 s on 4 vCPUs (Intel Xeon).", "Our DFT code, r²SCAN single point, 4 runs (5 atoms): from 8 s (75 k-points, spin-polarised) to 15 s (800 k-points) on 4 vCPUs (AMD EPYC), summing to 42 s.", "Our DFT code, r²SCAN relaxation (5 atoms, 288 k-points, 7 steps): 22 s on 4 vCPUs (AMD EPYC).", "Our DFT code, r²SCAN single point with band energies (5 atoms, 400 k-points, bands at 172 k-points): 27 s on 4 vCPUs (AMD EPYC).", "Our DFT code, r²SCAN single point with density of states (5 atoms, 147 k-points, 1,176-point k-mesh for the density of states): 16 s on 4 vCPUs (AMD EPYC).", "Our DFT code, r²SCAN+SOC single point with density of states (5 atoms, 147 k-points, 1,176-point k-mesh for the density of states): 13 s on 16 vCPUs (AMD EPYC).", "Together these used 11 vCPU-minutes."]}}